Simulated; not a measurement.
{"formula": "ZrN", "space_group": "Fm-3m", "property": "relaxed structure and ground state", "method": {"name": "r²SCAN", "program": "dft", "in_general": "The crystal is relaxed with density functional theory in a plane-wave PAW code, using r²SCAN, a meta-GGA functional, with spin. DFT starts from a learned potential's guess (PET-MAD or PET-OMat) where that lies near the starting structure, and from the starting structure too where the guess goes far. A few collinear magnetic orders are tried wherever a moment survives, and the relaxation keeps the starting symmetry unless such an order lowers it. All this is at 0 K, for perfectly ordered crystals, without zero-point energy, spin–orbit coupling, a Hubbard U or long-range dispersion forces."}, "values": {"volume_Å3_per_atom": 12.06, "density_g_per_cm3": 7.25, "formation_energy_eV_per_atom": -1.937, "cohesive_energy_eV_per_atom": 7.18, "band_gap_eV": 0.0, "magnetic_order": "none"}, "structure": {"cell": {"a": 4.586}, "sites": [["Zr", "4a", 0, 0, 0], ["N", "4b", 0.5, 0.5, 0.5]], "relaxed_in": "r²SCAN", "starting_structure": "a measured one from the Crystallography Open Database", "before_relaxation": {"space_group": "Fm-3m", "cell": {"a": 4.578}, "sites": [["Zr", "4a", 0, 0, 0], ["N", "4b", 0.5, 0.5, 0.5]]}}, "measured": ["Measured at an unlisted temperature: a = 4.578 Å (Monatshefte für Chemie 106, 1137, 1975; COD 1538058). The relaxed volume is 0.5% larger."], "notes_on_the_results": {"notes": ["Relaxed ZrN: space group Fm-3m, 2 atoms in the primitive cell, 12.06 Å³ per atom, 7.25 g/cm³", "Neighbours: Zr has 6 N at 2.29 Å and 12 Zr at 3.24 Å [ZrN₆ octahedron]. N has 6 Zr at 2.29 Å.", "Formation energy: −1.937 eV per atom, from ω-Zr (space group P6/mmm, lower in r²SCAN than its usual form) and N₂ molecules.", "Cohesive energy: 7.18 eV per atom, from free atoms. The elements' own are Zr 5.69, N 4.79. The calculated values leave out spin–orbit coupling.", "Magnetism: no moments. No lower state came from starting with parallel spins.", "Band gap (r²SCAN): none, so it is a metal. The density of states at the Fermi level, averaged over about 0.1 eV, is 0.32 per eV per atom."]}, "run_times": {"this_calculation": ["r²SCAN single point, 4 runs (2 atoms): from 1 s (13×13×13 k-mesh, light settings) to 3 s (13×13×13 k-mesh, spin-polarised, light settings) on 4 vCPUs (AMD EPYC), summing to 8 s.", "r²SCAN relaxation, 2 runs (2 atoms, 4 steps): 5 s (15×15×15 k-mesh) and 6 s (20×20×20 k-mesh) on 4 vCPUs (AMD EPYC).", "r²SCAN single point with band energies (2 atoms, 12×12×12 k-mesh, bands at 256 k-points): 4 s on 4 vCPUs (Intel Xeon).", "Together these used 92 vCPU-seconds."]}}